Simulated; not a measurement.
{"material": "amorphous Ga₂O₃", "defect": "interstitial Ti", "method": "These results are calculated by density functional theory, in the hybrid HSE06 unless a key names another functional. The film is modelled by 6 periodic cells, with no surface, which were chosen from 8 for a low energy and a wide gap. First the learned potential PET-MAD-S 1.6 quenched them from the melt at about 50 K/ps, with springs to keep hot anions from pairing. r²SCAN then aged each by keeping whichever of over 100 local disturbances lowered it, and r²SCAN+rVV10 relaxed it to zero stress. Plain r²SCAN then relaxed its atoms once more. Each site is a random hollow of a cell. The film only relaxes about the defect, and isn't melted or annealed with it, so an impurity that was there during growth may be bonded otherwise. The search can move the defect by a bond or more, and to another place at each charge. Our plane-wave PAW DFT code relaxed each charge at fixed volume and spin, first in r²SCAN (500 eV) from distorted starts and from the neighbouring charges' structures, and then in HSE06 (450 eV) from the best of those, at the k-point (¼, ¼, ¼), with Γ too for the band edges. Spin–orbit coupling and zero-point motion are left out. Charged cells have Kumagai and Oba's correction, and vertical levels that of Gake et al., both in our own code, with the film's dielectric constants from perturbation theory in r²SCAN, at Γ in one to three of its cells.", "known_error": "In our tests, mostly on vacancies, H and main-group guests in oxides and nitrides, a site's thermodynamic level in HSE06 moved by 0.05 eV in VASP at the same structures (root mean square), by 0.2 in a cell four times as large, and by 0.2 with 60% more starts, which moved a mean of six sites by 0.1. Most hardly moved, and a few by 1 eV or more. Those starts moved HSE06's vertical levels by 0.4 eV, and formation energies in both HSE06 and r²SCAN by 0.2, apart from two sites in Si₃N₄. Where we compared them, HSE06's gaps of such cells lay from about 1.5 eV under measured ones (SiO₂ and AlN) to about 1 over (Nb₂O₅), so whether a level near an edge is in a real film's gap isn't settled.", "check_against_measurements": "In HSE06, eleven vertical levels in amorphous oxides were 0.9 eV from measured absorption, photoemission and detrapping energies (root mean square), which misses our bar of 0.6, though an absorption also has the attraction that these leave out. The error in a change was 1.2 eV, against 2.1 for predicting none. HSE06's thermodynamic levels in two silicate glasses failed against redox potentials in melts: under 80% of pairs were in order, and changes were worse than predicting none. A melt compensates each charge and these cells don't, and the errors follow the defect's charge, by about 1 eV for each unit.", "definitions": "A level is the Fermi level at which two relaxed charges are equal in energy, whatever barrier lies between them. A vertical level keeps the atoms of its first charge, and has no attraction between electron and hole. Each method's edges are its own highest filled and lowest empty levels of the same cell with nothing added. They can be tail states, and they and the film's own traps can lie on the miscoordinated atoms that a fast quench leaves. U is the level at which a charge gains an electron less that at which it loses one. It is given only at sites where every carrier is on or beside the defect, and the spin on the Ti changes in both steps with no bond between anions made or broken, so its mean needn't be the difference of the mean levels. A carrier counts as spread if under about half of it lies in a sphere of 15 atoms' volume. So small a cell can't hold a shallow, hydrogen-like state. A state with no unpaired electron is spin-restricted. Each method has its own state of each charge, which is the lowest that it found, except that one with a spread carrier has to be 0.7 eV lower to count, and one with a carrier trapped elsewhere 0.5 eV. Charges that weren't tried can be lower, as the film itself can trap further carriers. A bond is any contact within 0.45 Å of the covalent radii's sum that no third atom bridges at over 80°. Formation energies have the Fermi level at the method's own valence edge, and exchange atoms with ω-Ti. They leave out what the glass itself gained, where undoing the defect shows a gain. If the Ti held all the change, its formal valence would be the charge. An atom's spin or share is that in its Voronoi cell.", "charges_tried": ["+3", "+2", "+1", "0"], "charges_left_out_as_too_large_for_the_cell": ["+4"], "site": "3 of 6", "place_angstrom": [1.86, 5.33, 9.3], "the_host_cells_atoms_by_number_of_bonds_in_r2scan": {"Ga": {"4": 22, "5": 18, "6": 2}, "O": {"2": 3, "3": 56, "4": 4}}, "structure_before_relaxing_made_from_the_r2scan_host": {"lattice_angstrom": [[10.806, -0.07, -0.035], [-0.07, 10.583, -0.112], [-0.035, -0.112, 10.745]], "positions_angstrom": {"Ga1": [9.25, 9.66, 7.67], "Ga2": [9.23, 6.94, 7.1], "Ga3": [9.33, 4.71, 9.43], "Ga4": [7.07, 9.95, 10.01], "Ga5": [5.19, 6.93, 9.35], "Ga6": [2.98, 9.05, 2.95], "Ga7": [3.52, 6.32, 3.69], "Ga8": [4.7, 2.98, 5.58], "Ga9": [5.3, 7.41, 1.64], "Ga10": [4.58, 8.32, 5.96], "Ga11": [6.98, 2.64, 0.25], "Ga12": [6.96, 1.22, 7.16], "Ga13": [1.47, 4.55, 2.58], "Ga14": [0.19, 9.32, 2.29], "Ga15": [6.44, 6.15, 4.71], "Ga16": [2.56, 6.43, 0.53], "Ga17": [10.35, 1.29, 6.19], "Ga18": [8.07, 5.56, 0.99], "Ga19": [10.37, 1.89, 3.12], "Ga20": [6.03, 4.12, 8.46], "Ga21": [1.74, 10.31, -0.12], "Ga22": [2.32, 7.9, 8.3], "Ga23": [1.24, 3.4, 8.19], "Ga24": [3.61, 5.46, 6.91], "Ga25": [7.68, 8.98, 5.11], "Ga26": [8.5, 3.92, 6.48], "Ga27": [1.06, 5.81, 5.72], "Ga28": [9.66, 6.29, 3.71], "Ga29": [7.96, 0.65, 2.39], "Ga30": [4.7, 3.48, 2.39], "Ga31": [4.65, 10.1, 8.8], "Ga32": [5.39, 0.29, 4.36], "Ga33": [8.11, 8.37, 2.28], "Ga34": [7.47, 3.68, 3.42], "Ga35": [2.36, 1.11, 4.75], "Ga36": [1.15, 9.05, 5.66], "Ga37": [2.24, 0.47, 7.78], "Ga38": [9.81, 0.41, 0.25], "Ga39": [1.0, 3.13, 0.18], "Ga40": [4.85, 0.37, 1.41], "Ga41": [10.54, 7.56, 10.1], "Ga42": [3.93, 2.06, 10.05], "O43": [7.3, 3.02, 7.6], "O44": [4.03, 2.16, 1.29], "O45": [7.8, 7.31, 4.15], "O46": [8.97, 5.25, 7.72], "O47": [2.43, 10.4, 5.97], "O48": [5.88, 9.41, 5.22], "O49": [7.6, 4.71, 5.08], "O50": [1.52, 7.55, 6.65], "O51": [6.42, -0.01, 8.35], "O52": [4.71, 4.01, 7.12], "O53": [0.65, 1.14, 10.65], "O54": [0.64, 2.98, 2.08], "O55": [6.47, 5.82, 8.82], "O56": [2.88, 5.59, 5.24], "O57": [3.67, 0.01, 10.57], "O58": [6.49, 3.72, 1.75], "O59": [2.41, 3.07, 9.69], "O60": [0.94, 1.73, 7.51], "O61": [1.57, 7.26, 9.98], "O62": [0.52, 1.32, 4.57], "O63": [8.13, 8.39, 6.76], "O64": [10.63, 9.95, 6.46], "O65": [3.3, 4.61, 2.74], "O66": [6.13, 0.89, 2.8], "O67": [9.85, 7.72, 2.46], "O68": [3.65, 0.28, 3.68], "O69": [5.66, 8.67, 9.78], "O70": [8.1, 9.8, 3.56], "O71": [9.49, 6.14, 10.61], "O72": [8.54, 1.73, 0.84], "O73": [4.73, 9.13, 1.98], "O74": [5.32, 6.62, 6.1], "O75": [4.41, 6.54, 0.26], "O76": [7.93, 4.1, 10.45], "O77": [6.15, 0.88, 0.12], "O78": [3.61, 6.48, 8.43], "O79": [10.01, 7.96, 8.4], "O80": [10.68, 3.52, 9.43], "O81": [7.88, 9.71, 0.99], "O82": [1.64, 4.89, 7.27], "O83": [8.57, 0.55, 6.6], "O84": [5.33, 6.34, 3.2], "O85": [2.98, 2.71, 5.21], "O86": [10.66, 9.24, 0.26], "O87": [1.43, 5.0, 0.78], "O88": [1.9, 9.82, 1.63], "O89": [10.09, 0.29, 2.22], "O90": [3.86, 1.15, 8.33], "O91": [1.13, 9.03, 3.87], "O92": [0.55, 5.44, 3.86], "O93": [7.11, 7.12, 1.27], "O94": [5.56, 3.56, 4.05], "O95": [5.72, 1.45, 5.79], "O96": [3.53, 8.1, 4.49], "O97": [8.68, 5.05, 2.66], "O98": [2.68, 7.2, 2.23], "O99": [8.57, 2.17, 3.53], "O100": [9.99, 3.09, 6.06], "O101": [3.92, 8.87, 7.59], "O102": [8.78, 10.36, 9.31], "O103": [1.69, 9.66, 8.81], "O104": [5.48, 3.07, 9.85], "O105": [10.1, 6.5, 5.55], "Ti106": [1.86, 5.33, 9.3]}}, "gap_in_hse06_ev": 3.79, "gap_in_r2scan_ev": 2.62, "levels": [{"charges": "+3/+2", "above_valence_edge_in_hse06_ev": 3.58, "below_conduction_edge_in_hse06_ev": 0.22, "above_valence_edge_in_r2scan_ev": 2.75}, {"charges": "+2/+1", "above_valence_edge_in_hse06_ev": 3.69, "below_conduction_edge_in_hse06_ev": 0.11, "above_valence_edge_in_r2scan_ev": 2.78}, {"charges": "+1/0", "above_valence_edge_in_hse06_ev": null, "below_conduction_edge_in_hse06_ev": null, "notes_on_hse06": ["Here there is no value, as a carrier is spread over the cell at charge 0."]}], "vertical_levels": [{"from_charge": "+2", "to_charge": "+3", "above_valence_edge_in_hse06_ev": 2.14, "below_conduction_edge_in_hse06_ev": 1.65}, {"from_charge": "+1", "to_charge": "+2", "above_valence_edge_in_hse06_ev": 2.42, "below_conduction_edge_in_hse06_ev": 1.37}], "u_by_charge_in_hse06_ev": {"+2": 0.11}, "states_in_hse06": [{"charge": "+3", "unpaired_electrons": 1, "carriers": "on or beside the defect", "lowest_of_the_charges_tried_at_fermi_levels": "below 3.58 eV", "formation_energy_in_r2scan_ev": -8.85, "correction_included_in_hse06_ev": 1.99, "bonds_of_the_added_Ti": "O at 2.01, O at 2.02, O at 2.05, O at 2.13, O at 2.17, O at 2.38 Å", "atoms_with_most_spin": [{"atom": "Ti106", "spin": 0.92}], "unpaired_electrons_tried_in_either_method": [1], "starts": {"HSE06": 1, "r²SCAN": 9}, "largest_force_ev_per_angstrom": 0.027, "relaxed_positions_of_atoms_that_moved_over_0.15_angstrom": {"Ga6": [3.08, 9.01, 3.1], "Ga7": [3.61, 6.21, 3.85], "Ga10": [4.74, 8.47, 5.99], "Ga13": [1.57, 4.72, 2.34], "Ga14": [0.28, 9.24, 2.19], "Ga15": [6.62, 6.3, 4.67], "Ga16": [2.47, 7.19, 0.77], "Ga17": [10.2, 1.1, 5.98], "Ga19": [10.43, 1.96, 2.92], "Ga21": [1.74, 10.19, -0.23], "Ga22": [2.32, 7.97, 8.14], "Ga23": [0.39, 3.34, 7.57], "Ga24": [4.2, 5.68, 6.85], "Ga25": [7.84, 9.22, 5.12], "Ga26": [8.33, 3.94, 6.51], "Ga28": [9.8, 6.24, 3.66], "Ga38": [9.73, 0.26, 0.24], "Ga39": [0.89, 2.84, 0.03], "O45": [7.94, 7.44, 4.12], "O48": [5.99, 9.49, 5.14], "O53": [0.62, 0.97, 10.5], "O54": [0.6, 3.17, 1.84], "O55": [6.26, 5.8, 8.81], "O56": [3.02, 5.53, 5.45], "O59": [2.43, 3.24, 9.95], "O60": [0.68, 1.58, 7.5], "O61": [1.51, 7.17, 9.73], "O62": [0.48, 1.49, 4.51], "O64": [10.47, 9.82, 6.21], "O70": [8.3, 9.87, 3.49], "O74": [5.54, 6.76, 6.12], "O75": [4.28, 6.82, 0.35], "O78": [3.48, 6.31, 8.45], "O80": [10.77, 3.71, 9.39], "O81": [8.02, 9.72, 0.94], "O82": [1.28, 4.92, 7.45], "O83": [8.42, 0.42, 6.38], "O85": [2.87, 2.68, 5.39], "O87": [1.63, 5.48, 0.62], "O88": [2.03, 9.08, 1.26], "O89": [10.38, 0.3, 2.09], "O90": [3.77, 1.2, 8.44], "O91": [1.27, 9.31, 3.76], "O92": [0.71, 5.45, 3.8], "O96": [3.57, 8.1, 4.68], "O98": [2.71, 7.16, 2.58], "O100": [9.85, 3.0, 6.28], "O105": [10.14, 6.32, 5.51], "Ti106": [1.93, 5.11, 9.39]}}, {"charge": "+2", "unpaired_electrons": 2, "carriers": "on or beside the defect", "lowest_of_the_charges_tried_at_fermi_levels": "above 3.58 eV and below 3.69 eV", "formation_energy_in_r2scan_ev": -6.1, "correction_included_in_hse06_ev": 1.08, "bonds_of_the_added_Ti": "O at 2.05, O at 2.11, O at 2.17, O at 2.29, O at 2.30, O at 2.44 Å", "atoms_with_most_spin": [{"atom": "Ti106", "spin": 1.65}], "other_minima": [{"uncorrected_energy_over_this_in_hse06_ev": 0.34, "unpaired_electrons": 0}, {"uncorrected_energy_over_this_in_hse06_ev": 0.64, "unpaired_electrons": 0}], "unpaired_electrons_tried_in_either_method": [0, 2], "starts": {"HSE06": 3, "r²SCAN": 16}, "largest_force_ev_per_angstrom": 0.014, "relaxed_positions_of_atoms_that_moved_over_0.15_angstrom": {"Ga1": [9.27, 9.47, 7.71], "Ga10": [4.66, 8.47, 5.94], "Ga13": [1.49, 4.61, 2.4], "Ga15": [6.57, 6.31, 4.65], "Ga16": [2.6, 6.72, 0.67], "Ga17": [10.17, 1.06, 6.02], "Ga23": [0.33, 3.33, 7.57], "Ga24": [4.14, 5.7, 6.79], "Ga25": [7.81, 9.21, 5.18], "Ga26": [8.29, 3.92, 6.5], "Ga38": [9.7, 0.24, 0.26], "Ga39": [0.85, 2.85, 0.05], "O45": [7.92, 7.44, 4.15], "O53": [0.54, 0.97, 10.53], "O54": [0.58, 3.07, 1.91], "O55": [6.33, 5.77, 8.76], "O56": [3.01, 5.57, 5.36], "O59": [2.39, 3.09, 9.91], "O60": [0.66, 1.56, 7.49], "O64": [10.44, 9.79, 6.3], "O74": [5.49, 6.78, 6.09], "O82": [1.23, 4.86, 7.31], "O83": [8.38, 0.39, 6.35], "O85": [2.84, 2.71, 5.3], "O87": [1.48, 5.26, 0.67], "O88": [1.96, 9.65, 1.54], "O91": [1.19, 9.2, 3.86], "O95": [5.57, 1.45, 5.83], "O98": [2.69, 7.26, 2.38], "O100": [9.79, 2.95, 6.28], "Ti106": [1.92, 4.99, 9.3]}}, {"charge": "+1", "unpaired_electrons": 1, "carriers": "on or beside the defect", "lowest_of_the_charges_tried_at_fermi_levels": "above 3.69 eV", "formation_energy_in_r2scan_ev": -3.32, "correction_included_in_hse06_ev": 0.35, "bonds_of_the_added_Ti": "O at 1.99, O at 2.06, O at 2.12, O at 2.24, O at 2.44, O at 2.49, Ga at 2.50 Å", "atoms_with_most_spin": [{"atom": "Ti106", "spin": 0.95}], "other_minima": [{"uncorrected_energy_over_this_in_hse06_ev": -0.44, "unpaired_electrons": 1, "carriers": "some trapped elsewhere in the film"}, {"uncorrected_energy_over_this_in_hse06_ev": 0.2, "unpaired_electrons": 3, "carriers": "some away from the defect"}], "unpaired_electrons_tried_in_either_method": [1, 3], "starts": {"HSE06": 3, "r²SCAN": 17}, "largest_force_ev_per_angstrom": 0.051, "relaxed_positions_of_atoms_that_moved_over_0.15_angstrom": {"Ga1": [9.19, 9.53, 7.68], "Ga9": [5.47, 7.52, 1.79], "Ga10": [4.65, 8.47, 5.95], "Ga13": [1.39, 4.54, 2.42], "Ga15": [6.61, 6.29, 4.71], "Ga16": [3.19, 6.03, 0.74], "Ga17": [10.2, 1.03, 6.08], "Ga23": [0.41, 3.31, 7.58], "Ga24": [4.14, 5.7, 6.83], "Ga25": [7.79, 9.17, 5.16], "Ga33": [8.29, 8.46, 2.31], "Ga38": [9.74, 0.27, 0.26], "Ga39": [0.85, 2.95, 0.15], "O45": [7.98, 7.41, 4.22], "O54": [0.81, 2.81, 2.15], "O55": [6.38, 5.78, 8.59], "O56": [3.05, 5.54, 5.34], "O59": [2.38, 3.12, 9.87], "O60": [0.69, 1.52, 7.51], "O61": [1.36, 7.0, 9.56], "O64": [10.43, 9.74, 6.28], "O65": [3.29, 4.71, 2.49], "O73": [4.86, 9.23, 2.05], "O74": [5.48, 6.78, 6.1], "O75": [4.99, 6.47, 0.39], "O80": [10.63, 3.56, 9.29], "O81": [8.02, 9.75, 0.93], "O82": [1.35, 4.83, 7.36], "O83": [8.4, 0.39, 6.41], "O85": [2.83, 2.7, 5.23], "O87": [0.92, 4.82, 0.64], "O92": [0.72, 5.5, 3.82], "O93": [7.27, 7.2, 1.45], "O98": [3.02, 7.22, 2.21], "O100": [9.87, 2.95, 6.25], "Ti106": [1.84, 5.07, 9.53]}}, {"charge": "0", "unpaired_electrons": 2, "carriers": "some spread over the cell", "bonds_of_the_added_Ti": "O at 1.83, O at 1.98, O at 2.01, O at 2.11, O at 2.14 Å", "shortest_new_or_shortened_unbridged_contacts_between_the_films_cations": ["Ga23–Ga27 at 2.39 Å"], "atoms_with_most_spin": [{"atom": "Ti106", "spin": 0.9}], "other_minima": [{"uncorrected_energy_over_this_in_hse06_ev": 0.06, "unpaired_electrons": 2}, {"uncorrected_energy_over_this_in_hse06_ev": 0.38, "unpaired_electrons": 2}], "unpaired_electrons_tried_in_either_method": [0, 2, 4], "starts": {"HSE06": 3, "r²SCAN": 20}, "largest_force_ev_per_angstrom": 0.023, "relaxed_positions_of_atoms_that_moved_over_0.15_angstrom": {"Ga1": [9.26, 9.51, 7.68], "Ga2": [9.24, 6.83, 6.98], "Ga3": [9.48, 4.55, 9.34], "Ga5": [4.96, 7.1, 9.45], "Ga6": [3.07, 9.03, 3.18], "Ga7": [3.66, 6.21, 3.92], "Ga10": [4.76, 8.49, 6.06], "Ga13": [1.59, 4.63, 2.38], "Ga15": [6.64, 6.32, 4.64], "Ga16": [2.42, 7.24, 0.89], "Ga17": [10.21, 1.18, 6.12], "Ga20": [6.17, 4.09, 8.68], "Ga21": [1.73, 10.09, -0.22], "Ga22": [2.26, 7.93, 8.14], "Ga23": [0.7, 3.71, 6.91], "Ga24": [4.4, 5.69, 7.0], "Ga25": [7.84, 9.25, 5.13], "Ga26": [8.29, 3.93, 6.51], "Ga27": [1.2, 5.67, 5.65], "Ga28": [9.8, 6.24, 3.61], "Ga31": [4.55, 10.16, 8.92], "Ga37": [2.09, 0.67, 7.82], "Ga39": [0.74, 2.79, 0.05], "Ga42": [3.81, 2.15, 10.21], "O45": [7.9, 7.5, 4.07], "O46": [8.69, 5.24, 7.74], "O48": [5.99, 9.51, 5.17], "O52": [4.91, 3.97, 7.16], "O53": [0.68, 0.87, 10.56], "O54": [0.68, 3.07, 1.95], "O55": [5.92, 5.89, 8.56], "O56": [3.18, 5.56, 5.55], "O57": [3.61, -0.11, 10.67], "O59": [2.33, 3.28, 10.12], "O60": [0.8, 1.89, 7.41], "O69": [5.63, 8.73, 9.92], "O70": [8.32, 9.89, 3.5], "O74": [5.6, 6.81, 6.09], "O75": [4.21, 6.83, 0.35], "O76": [7.66, 4.22, 10.22], "O78": [3.32, 6.28, 8.44], "O80": [10.01, 2.96, 9.91], "O82": [0.51, 4.85, 8.54], "O83": [8.41, 0.41, 6.4], "O85": [2.89, 2.7, 5.35], "O87": [1.56, 5.56, 0.78], "O88": [1.98, 9.1, 1.36], "O89": [10.35, 0.31, 2.11], "O90": [3.69, 1.21, 8.54], "O91": [1.22, 9.29, 3.83], "O92": [0.73, 5.5, 3.74], "O94": [5.57, 3.4, 4.08], "O95": [5.54, 1.42, 5.87], "O96": [3.55, 8.16, 4.77], "O98": [2.79, 7.19, 2.67], "O100": [9.79, 3.02, 6.17], "O101": [4.04, 8.69, 7.77], "O104": [5.38, 3.09, 9.98], "Ti106": [1.95, 5.18, 9.61]}}]}